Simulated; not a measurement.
{"formula": "RbTl2UBr8", "space_group": "P2/m", "property": "refractive index and optical absorption", "method": {"name": "r²SCAN+rVV10 by independent particles, moved to HSE06's gap, without excitons, local fields, phonons or spin–orbit coupling", "program": "dft", "known_error": "We have no test on magnets, and in our tests on 54 other crystals with direct gaps over 1.2 eV, it missed the refractive index measured below the gap by 3% on average."}, "notes": ["In a magnet one shift for all transitions is crude, and those within an ion's own shell, which colour many such crystals, are missing. With Tl and uranium, spin–orbit coupling could lower the edge by anything from almost nothing to about 1.2 eV, and no value from this spectrum is corrected for that. If p, d or f levels of Tl and uranium form a band edge, spin–orbit coupling mixes them, which can brighten a weak or forbidden transition, though not one that parity forbids. r²SCAN+rVV10 misplaces the f levels of uranium, so the transitions from or to them are unreliable.", "Spin–orbit coupling, which is left out, splits a partly filled f shell, and may change the gap and this spectrum markedly.", "The onsets share the error of HSE06's gap. We have no test on such magnets, and in our tests on four magnetic dioxides of actinides HSE06 missed the measured gap by 0.3 eV on average.", "The remaining notes are on the crystal's structure and ground state.", "A partly filled 5f shell has several states in r²SCAN, and a calculation can end in one that is up to 0.1 eV per atom above the lowest, with another gap and another ranking of the magnetic orders.", "The ground state's moments on uranium are the spins alone, without the orbital moments that spin–orbit coupling brings. The real moments on uranium, and their order, may be quite different, or they may vanish.", "r²SCAN puts the filled 5f levels of uranium too high and the empty ones too low, so the real gap may be much wider than r²SCAN's, as it was by 1.5 to 2 eV in our tests of three dioxides.", "r²SCAN+rVV10 can choose the wrong magnetic order, or give one to a crystal that really has none."], "caution": "The crystal's structure or ground state is in some doubt; see the notes after the results.", "values": {"refractive_index_at_long_wavelengths": 2.07, "electronic_permittivity": 4.27, "refractive_index_at_589_nm": 2.08, "refractive_index_at_589_nm_by_polarisation": {"nearly perpendicular to the ab plane": 2.0, "at 4° from a": 2.07, "along b": 2.18}, "birefringence_at_long_wavelengths": 0.139, "birefringence_at_589_nm": 0.18, "abbe_number": null, "onset_of_direct_absorption_at_1_per_μm_eV": 1.63, "onset_above_band_gap_eV": 0.04, "onset_of_direct_absorption_at_10_per_μm_eV": 3.03, "direct_absorption_at_589_nm_per_μm": 5.5, "efficiency_of_an_ideal_solar_cell_0.5_μm_thick_by_direct_absorption_percent": 28.9}, "structure": {"cell": {"a": 6.235, "b": 9.988, "c": 7.734, "beta": 111.32}, "sites": [["Rb", "1a", 0, 0, 0], ["Tl", "2l", 0.5, 0.2235, 0.5], ["U", "1b", 0, 0.5, 0], ["Br", "2m", 0.5846, 0, 0.2664], ["Br", "2n", 0.4427, 0.5, 0.2181], ["Br", "4o", 0.0577, 0.3045, 0.7775]], "relaxed_in": "r²SCAN+rVV10", "starting_structure": "a calculated one from the Alexandria database"}, "ground_state": {"method": "r²SCAN+rVV10", "program": "dft", "energy_above_hull_meV_per_atom": 67, "magnetic_order": "antiferromagnetic", "kind_of_order_is_decided_in_this_method": false}, "notes_on_the_results": {"notes": ["Every transition is moved up by 0.67 eV, which makes the least direct gap 1.63 eV, as in HSE06. The band gap in HSE06 is 1.58 eV, and without phonons nothing is absorbed between the two.", "The transition across r²SCAN+rVV10's least direct gap is forbidden or nearly so: its Kane energy 2|p|²/m is under 0.01 eV. No transition at that point up to 3.0 eV higher has a mean Kane energy of 1 eV.", "The polarisations' onsets lie close together: their spread, from where one reaches 1 per μm to where all do, is 0.01 eV.", "Up to 9 eV, the mean ε₂, smoothed by 0.1 eV, has peaks of 1.3 at 2.0 eV, 1.9 at 3.4 eV, 3.0 at 5.2 eV and 5.6 at 6.8 eV.", "Light of 589 nm lies above the direct gap, so the index there is the real part of a complex one, which we haven't tested and which can change fast with the wavelength. The mean index doesn't rise from 656 nm to 486, where it is 2.25 and 2.14, so it has no Abbe number.", "Sunlight (AM1.5G) offers 26.0 mA/cm² above the band gap of 1.58 eV, of which a film 500 nm thick on a mirror, with no reflection at its front, absorbs 24.5. With only the radiative loss of a perfect absorber with that gap, a film's efficiency would be 28.9%.", "The remaining notes are on the crystal's structure and ground state.", "The crystal's relaxation moved far from the starting structure.", "The crystal's strongest bonds, judged by their lengths, formed layers before its relaxation, and now form a three-dimensional network.", "The magnetic order is undecided, since the lowest states are too close to rank with confidence.", "The gap depends on the order: in r²SCAN+rVV10 and on the same k-points, another state, with a net moment of 1.0 μB per formula unit, has a gap that is 0.05 eV narrower."]}, "run_times": {"this_property": ["HSE06 single point with band energies, 2 runs (24 atoms, 8 k-points, bands at 7 k-points, spin-polarised): 13 to 19 min each on 32 vCPUs (Intel Xeon).", "PBEsol+U single point, 2 runs (24 atoms, 4 k-points, spin-polarised): 29 s to 1.7 min each on 4 vCPUs (Intel Xeon).", "PBEsol+U single point (24 atoms, 4 k-points, spin-polarised): 87 s on 16 vCPUs (Intel Xeon).", "PBEsol+U search for the lowest filling of the orbitals (24 atoms, 4 k-points, spin-polarised, light settings): 14 min on 4 vCPUs (Intel Xeon).", "r²SCAN+rVV10 single point with independent-particle optics, 2 runs (24 atoms, 48 k-points, spin-polarised): 95 s (1 k-point for the optics, 65 empty bands) and 92 min (175 empty bands, k·p interpolation between the k-points) on 16 vCPUs (Intel Xeon).", "Together these used 43 vCPU-hours."]}}